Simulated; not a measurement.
{"formula": "Ca2IrZn3Ga4", "space_group": "P-4m2", "property": "Bader charges", "method": {"name": "r²SCAN, with Bader's analysis of the density", "program": "our DFT code", "known_error": "In our tests on over 100 crystals, our DFT code's and VASP's mean charges of an element differed by 0.01 e in the median, and by about 0.3 e at most, in perchlorates, where our DFT code's match a calculation with all the electrons."}, "notes": ["Sites are numbered by element in the order of the structure's list, and are given only where an element's atoms differ by 0.05 e or more.", "A Bader charge is not an oxidation state: in a salt it's usually smaller, and in an alloy it also counts how the atoms share the space.", "Our own script averages the atoms' charges, and gives any maximum of the density on a bond between two like atoms of a non-metal or metalloid to those atoms.", "Electrons between the atoms, as in an electride, count as an atom's unless the density has a maximum there.", "The values leave out spin–orbit coupling."], "values": {"mean_charges_e": {"Ca": 1.41, "Ir": -1.28, "Zn": -0.25, "Ga": -0.19}, "charges_of_unlike_sites_e": {"Zn1": 0.08, "Zn2": -0.42, "Ga1": -0.25, "Ga2": -0.27, "Ga3": -0.13}, "mean_basin_volumes_Å3": {"Ca": 14.1, "Ir": 25.6, "Zn": 18.0, "Ga": 19.3}}, "structure": {"cell": {"a": 4.159, "c": 10.69}, "sites": [["Ca", "2g", 0, 0.5, 0.2467], ["Ir", "1a", 0, 0, 0], ["Zn", "1b", 0.5, 0.5, 0], ["Zn", "2g", 0, 0.5, 0.6389], ["Ga", "1c", 0.5, 0.5, 0.5], ["Ga", "1d", 0, 0, 0.5], ["Ga", "2g", 0, 0.5, 0.8703]], "relaxed_in": "r²SCAN", "starting_structure": "a calculated one from the Alexandria database"}, "ground_state": {"method": "r²SCAN", "program": "our DFT code", "energy_above_hull_meV_per_atom": 65, "magnetic_order": "none"}, "run_times": {"this_property": ["Our DFT code, r²SCAN single point with Bader charges (10 atoms, 486 k-points): 41 s on 4 vCPUs (AMD EPYC)."]}}